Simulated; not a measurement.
{"formula": "Y6GaAl5", "space_group": "Cmmm", "property": "Bader charges", "method": {"name": "r²SCAN, with Bader's analysis of the density", "program": "our DFT code", "known_error": "In our tests on over 100 crystals, our DFT code's and VASP's mean charges of an element differed by 0.01 e in the median, and by about 0.3 e at most, in perchlorates, where our DFT code's match a calculation with all the electrons."}, "notes": ["A Bader charge is not an oxidation state: in a salt it's usually smaller, and in an alloy it also counts how the atoms share the space.", "Our own script averages the atoms' charges, and gives any maximum of the density on a bond between two like atoms of a non-metal or metalloid to those atoms.", "Electrons between the atoms, as in an electride, count as an atom's unless the density has a maximum there."], "values": {"mean_charges_e": {"Y": 1.35, "Ga": -1.46, "Al": -1.33}, "mean_basin_volumes_Å3": {"Y": 17.6, "Ga": 28.4, "Al": 28.9}}, "structure": {"cell": {"a": 5.079, "b": 15.245, "c": 7.203}, "sites": [["Y", "4k", 0, 0, 0.2463], ["Y", "8n", 0, 0.3352, 0.2498], ["Ga", "2b", 0.5, 0, 0], ["Al", "2c", 0.5, 0, 0.5], ["Al", "4i", 0, 0.1698, 0], ["Al", "4j", 0, 0.1673, 0.5]], "relaxed_in": "r²SCAN", "starting_structure": "a calculated one from the Alexandria database"}, "ground_state": {"method": "r²SCAN", "program": "our DFT code", "energy_above_hull_meV_per_atom": 59, "magnetic_order": "none"}, "run_times": {"this_property": ["Our DFT code, r²SCAN single point with Bader charges (12 atoms, 320 k-points): 11 s on 16 vCPUs (AMD EPYC)."]}}